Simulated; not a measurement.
{"material": "amorphous Zn₆₃Sn₂₉Al₈ oxide", "family": "amorphous oxide semiconductors", "design": {"base": "Zn", "second": "Sn", "second_percent": 29, "third": "Al", "third_percent": 8, "fourth": null, "fourth_percent": 0}, "nominal_atomic_percent": {"Al": 3.43, "O": 57.08, "Sn": 12.45, "Zn": 27.04}, "method": "One cell of this glass, which learned potentials quenched from the melt and DFT then relaxed. One cell's values scatter about the glass's. Springs kept the hot anions from pairing. So fast a quench leaves more disorder than a real glass has, and the composition may really crystallise or unmix. VASP then calculated the cells in r²SCAN+rVV10 at one k-point, without spin. A cell counts as relaxed if no force is over 0.15 eV/Å. A learned potential proposes how the ions follow a strain or a field, and directions in which it slides are pinned. That can leave one cell's modulus a fifth too high. The moduli are Voigt's averages, an upper bound. Neighbours are counted within 1.32 times the cation's usual distance to its three nearest anions, and their means are over the cations. The mean bond length averages each kind of bond's median. The formation energy is from the elements' crystals and molecules, whose runs had their own cutoff and k-meshes, with no correction. The electrons' responses are plain r²SCAN's. The spectrum is of independent electrons on a finer mesh, with the empty bands raised by HSE06's shift. Tauc's line is fitted where α is 30,000 to 200,000 per cm, and no gap is given where it ends well below the cells' lowest transitions. The index is at 633 nm, from ε∞ in a finite field, with that spectrum's dispersion.", "check_against_measurements": {"summary": "Against measurements on dense films and bulk glasses of oxides and oxynitrides, this method's mean error, and its root-mean-square error in a change, were: density 1% low and 5% (45 cases); Young's modulus 18% low and 21% (29 cases); index 1% high and 3% (34 cases); dielectric constant κ 3% low and 37% (76 cases); Tauc gap 13% low and 23% (31 cases, and 1 with no value). Over amorphous materials of all sorts, they were 1% high and 2% for 50 bond lengths, and 1% high and 13% for 53 coordination numbers. No formation energy or thermal conductivity was compared.", "properties": {"density": {"bar": "met", "least_change_taken_as_resolved": "12%"}, "Young's modulus": {"bar": "missed, with an error in a change of 21% (23% among films), against a bar of 11% and 64% for predicting no change", "least_change_taken_as_resolved": "26%"}, "refractive index": {"bar": "missed, with an error in a change of 4.1% among films, against a bar of 3.5% and 19% for predicting no change", "least_change_taken_as_resolved": "7%"}, "dielectric constant κ": {"bar": "missed, with an error in a change of 37% (45% among films), against a bar of 15% and 90% for predicting no change", "least_change_taken_as_resolved": "57%"}, "mean bond length": {"bar": "missed, with an error in a change of 2.7% among films, against a bar of 2% and 22% for predicting no change", "least_change_taken_as_resolved": "4%"}, "mean coordination number": {"bar": "missed, with an error in a change of 13% (15% among films), against a bar of 10% and 69% for predicting no change", "least_change_taken_as_resolved": "17%"}}}, "atoms_in_the_cell": {"Al": 2, "O": 56, "Sn": 13, "Zn": 27}, "density_g_per_cm3": 6.093, "youngs_modulus_gpa": 116.232, "mean_coordination": 4.905, "mean_bond_length_angstrom": 2.02, "formation_energy_ev_per_atom": -1.74, "bulk_modulus_gpa": 119.652, "shear_modulus_gpa": 43.432, "failures": [], "structure_from_the_learned_potential": {"cubic_cell_side_angstrom": 10.534, "positions_angstrom": {"Al": [[3.848, 9.104, 7.855], [5.019, 2.752, 4.898]], "O": [[3.964, 3.697, 3.772], [3.203, 6.002, 5.851], [7.563, 9.204, 6.734], [3.789, 0.171, 8.438], [9.866, 2.461, 3.275], [0.758, 2.653, 0.436], [0.716, 6.322, 4.667], [6.867, 5.964, 10.431], [4.119, 7.048, 0.619], [3.789, 9.585, 3.077], [1.015, 0.559, 9.224], [9.916, 9.471, 3.947], [9.656, 5.219, 0.274], [2.329, 9.331, 0.493], [1.837, 8.776, 5.009], [5.164, 9.607, 0.968], [3.54, 6.554, 3.164], [2.199, 3.087, 8.409], [1.653, 5.677, 10.042], [3.233, 1.702, 0.32], [6.348, 6.082, 5.993], [4.819, 0.976, 4.591], [10.472, 8.533, 6.901], [1.083, 5.506, 7.296], [4.184, 4.169, 0.767], [8.733, 4.041, 5.744], [6.659, 3.215, 4.552], [4.888, 7.916, 8.578], [6.178, 1.197, 9.439], [9.248, 5.322, 2.869], [4.062, 5.345, 8.409], [8.909, 0.278, 9.367], [6.689, 3.984, 8.536], [5.521, 1.752, 1.997], [4.47, 3.092, 6.548], [8.803, 7.891, 1.812], [6.471, 5.829, 2.894], [10.284, 0.124, 1.248], [4.378, 9.216, 6.19], [7.663, 0.084, 1.581], [1.657, 3.717, 5.388], [8.851, 6.092, 7.92], [8.498, 7.23, 4.739], [7.347, 8.762, 9.773], [6.271, 8.982, 4.053], [7.64, 0.628, 4.082], [10.044, 8.139, 9.878], [9.99, 1.408, 5.809], [8.62, 2.775, 0.453], [1.61, 4.235, 2.394], [6.914, 1.298, 6.751], [2.185, 1.376, 2.805], [9.769, 3.447, 8.368], [2.314, 8.177, 8.038], [1.075, 7.448, 2.149], [1.991, 0.842, 5.881]], "Sn": [[1.508, 7.282, 6.324], [5.869, 10.402, 2.703], [8.859, 9.429, 0.436], [2.913, 4.325, 7.052], [8.164, 2.088, 5.354], [3.69, 2.633, 2.072], [1.627, 0.613, 0.871], [10.026, 7.441, 3.427], [10.19, 3.826, 1.809], [9.993, 1.902, 9.562], [3.23, 10.201, 4.858], [3.009, 8.13, 1.945], [2.334, 5.186, 4.009]], "Zn": [[5.763, 2.366, 7.928], [9.258, 0.614, 2.866], [4.816, 5.642, 1.949], [8.129, 7.122, 9.292], [0.029, 5.259, 8.918], [5.651, 8.07, 10.414], [8.701, 7.606, 6.683], [0.393, 6.82, 0.486], [6.042, 10.217, 5.882], [8.135, 9.321, 4.768], [5.368, 4.802, 9.769], [2.367, 3.839, 10.235], [8.128, 4.301, 9.802], [5.021, 6.603, 7.148], [0.973, 2.067, 4.439], [2.342, 1.262, 7.832], [10.488, 4.01, 6.455], [7.014, 1.677, 0.575], [3.102, 6.802, 9.431], [6.355, 7.105, 4.361], [7.495, 4.912, 7.02], [4.571, 0.372, 10.199], [0.239, 10.101, 5.657], [7.878, 6.186, 1.565], [7.747, 4.822, 4.107], [0.608, 9.212, 8.697], [7.34, 10.391, 8.318]]}}, "structure_relaxed_by_dft": {"cubic_cell_side_angstrom": 10.509, "positions_angstrom": {"Al": [[3.854, 9.085, 7.825], [5.008, 2.757, 4.891]], "O": [[3.951, 3.697, 3.766], [3.21, 6.003, 5.841], [7.535, 9.168, 6.71], [3.804, 0.179, 8.408], [9.838, 2.453, 3.27], [0.765, 2.648, 0.439], [0.716, 6.301, 4.655], [6.822, 5.993, 10.403], [4.093, 7.005, 0.607], [3.769, 9.587, 3.049], [1.023, 0.555, 9.203], [9.892, 9.446, 3.94], [9.614, 5.219, 0.269], [2.324, 9.294, 0.472], [1.829, 8.756, 4.976], [5.164, 9.529, 0.98], [3.557, 6.548, 3.168], [2.186, 3.086, 8.4], [1.637, 5.679, 10.024], [3.239, 1.668, 0.33], [6.31, 6.028, 5.95], [4.803, 0.988, 4.574], [10.446, 8.511, 6.883], [1.084, 5.505, 7.28], [4.171, 4.141, 0.767], [8.714, 4.035, 5.734], [6.644, 3.214, 4.524], [4.9, 7.903, 8.542], [6.161, 1.185, 9.427], [9.241, 5.315, 2.863], [4.044, 5.336, 8.395], [8.887, 0.291, 9.343], [6.66, 3.968, 8.529], [5.512, 1.746, 1.994], [4.453, 3.082, 6.541], [8.79, 7.873, 1.801], [6.457, 5.811, 2.873], [10.265, 0.117, 1.251], [4.359, 9.199, 6.155], [7.645, 0.085, 1.579], [1.662, 3.71, 5.376], [8.824, 6.064, 7.9], [8.468, 7.194, 4.723], [7.337, 8.755, 9.733], [6.243, 8.952, 4.04], [7.611, 0.619, 4.086], [10.019, 8.118, 9.848], [9.962, 1.412, 5.814], [8.611, 2.776, 0.465], [1.612, 4.225, 2.381], [6.896, 1.306, 6.743], [2.175, 1.359, 2.818], [9.735, 3.447, 8.346], [2.32, 8.162, 8.012], [1.09, 7.434, 2.158], [1.979, 0.846, 5.874]], "Sn": [[1.507, 7.274, 6.301], [5.858, 10.374, 2.696], [8.837, 9.414, 0.43], [2.903, 4.321, 7.04], [8.142, 2.089, 5.34], [3.679, 2.615, 2.075], [1.629, 0.6, 0.871], [10.005, 7.42, 3.419], [10.16, 3.815, 1.804], [9.982, 1.902, 9.533], [3.209, 10.193, 4.831], [3.02, 8.11, 1.933], [2.337, 5.18, 3.996]], "Zn": [[5.719, 2.344, 7.928], [9.227, 0.611, 2.863], [4.805, 5.613, 1.939], [8.14, 7.109, 9.281], [0.026, 5.26, 8.897], [5.67, 7.989, 10.391], [8.68, 7.574, 6.662], [0.392, 6.818, 0.498], [6.021, 10.208, 5.87], [8.106, 9.283, 4.752], [5.346, 4.794, 9.753], [2.353, 3.852, 10.225], [8.118, 4.285, 9.756], [5.005, 6.591, 7.116], [0.961, 2.065, 4.438], [2.347, 1.267, 7.813], [10.467, 4.013, 6.442], [6.997, 1.69, 0.576], [3.086, 6.801, 9.401], [6.286, 7.082, 4.341], [7.46, 4.89, 7.006], [4.572, 0.323, 10.187], [0.232, 10.087, 5.653], [7.866, 6.164, 1.551], [7.735, 4.839, 4.115], [0.624, 9.185, 8.677], [7.315, 10.356, 8.297]]}}, "run_times": ["melt and quench on the learned potential PET-MAD-S 1.6 (with VASP's single points, to correct its pressure), 6 runs (98 to 100 atoms): 1,788 to 4,155 s each on 16 vCPUs (AMD EPYC, Intel Xeon).", "r²SCAN+rVV10 relaxation in VASP, 6 runs (98 to 100 atoms): 504 to 2,547 s each on 16 vCPUs (AMD EPYC, Intel Xeon).", "r²SCAN response to a field in VASP, 4 runs (98 to 100 atoms): 1,712 to 3,609 s each on 16 vCPUs (AMD EPYC).", "r²SCAN+rVV10 force constants in VASP, 4 runs (98 to 100 atoms): 1,232 to 4,808 s each on 16 vCPUs (AMD EPYC, Intel Xeon).", "r²SCAN+rVV10 elastic constants in VASP, 6 runs (98 to 100 atoms): 2,276 to 3,600 s each on 16 vCPUs (AMD EPYC, Intel Xeon).", "HSE06 levels in VASP, 4 runs (98 to 100 atoms): 301 to 503 s each on 16 vCPUs (AMD EPYC, Intel Xeon).", "r²SCAN optical spectrum in VASP, 4 runs (98 to 100 atoms): 1,115 to 2,644 s each on 16 vCPUs (AMD EPYC, Intel Xeon)."]}